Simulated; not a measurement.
{"formula": "Na2Ti(BO3)2", "space_group": "C2/m", "property": "relaxed structure and formation energy", "method": {"name": "r²SCAN", "program": "dft", "known_error": "On oxides and halides in our tests, it missed measured formation enthalpies by 0.07 eV per atom and volumes by 1% on average. Its competing phases and elements may have used any of our builds. Put on one zero, their energies agreed within 0.13 meV per atom in nine of ten, but about one magnetic run in fifty ended in another state."}, "notes": ["A learned potential took the relaxation's first steps, and DFT finished it. No distortion of lower symmetry was looked for, except any that an order of spins or orbitals brings, so the crystal may be unstable against one.", "The hull is built from a list of measured and predicted phases of these elements, in the same method. Most of those were relaxed by a learned potential and then loosely by DFT, which in a few left the potential's cell as it was.", "In our tests the cohesive energies of 22 transition metals missed by 0.4 eV per atom on average, and a compound carries its elements' errors in proportion.", "A label such as O1 counts that element's sites, in the structure's order.", "Our list of phases has no other structure of this formula, so none was compared.", "The gap in r²SCAN is typically 20 to 30% too narrow, by our tests."], "values": {"formation_energy_eV_per_atom": -2.683, "energy_above_hull_meV_per_atom": 8, "cohesive_energy_eV_per_atom": 5.98, "band_gap_eV": 2.78, "gap_is_direct": true, "least_direct_gap_eV": 2.78, "density_g_per_cm3": 3.12, "volume_Å3_per_atom": 10.25, "magnetic_order": "none", "dimensions_of_bonding": 3, "is_polar": false, "nearest_neighbours_Å": {"B–O": 1.36, "Ti–O": 1.92, "Na–O": 2.45}, "neighbours": {"Na": "9 O at 2.45 to 2.78 Å [1 more O at 3.25 Å]", "Ti": "6 O (2 at 1.92 and 4 at 1.97 Å) [TiO₆ octahedron]", "B": "3 O (1 at 1.36 and 2 at 1.38 Å)", "O1": "1 B at 1.36 Å, 1 Ti at 1.92 Å (B–O–Ti 175°) and 3 Na (1 at 2.72 and 2 at 2.78 Å)", "O2": "1 B at 1.38 Å, 1 Ti at 1.97 Å (B–O–Ti 128°) and 3 Na (1 at 2.45, 1 at 2.48 and 1 at 2.61 Å)"}, "shortest_distances_of_other_pairs_Å": {"Na–B": 2.86, "Na–Na": 2.98, "Na–Ti": 3.25}, "lowest_mixture_of_other_formulas": [{"formula": "Na2B4O7", "space_group": "P-1", "share_of_atoms": 0.473, "formation_energy_eV_per_atom": -2.533, "structure_is_from": "the Materials Project"}, {"formula": "Na4Ti5O12", "space_group": "P-3", "share_of_atoms": 0.382, "formation_energy_eV_per_atom": -2.984, "structure_is_from": "the Materials Project"}, {"formula": "NaBO2", "space_group": "R-3c", "share_of_atoms": 0.145, "formation_energy_eV_per_atom": -2.435, "structure_is_from": "the Materials Project"}], "energy_above_that_mixture_meV_per_atom": 8}, "structure": {"cell": {"a": 8.514, "b": 5.078, "c": 5.912, "beta": 118.1}, "sites": [["Na", "4i", 0.1982, 0, 0.6461], ["Ti", "2a", 0, 0, 0], ["B", "4i", 0.4315, 0, 0.2154], ["O", "4i", 0.2539, 0, 0.1382], ["O", "8j", 0.0245, 0.2674, 0.2559]], "relaxed_in": "r²SCAN", "before_relaxation": {"source": "a calculated one from the Alexandria database", "space_group": "C2/m", "cell": {"a": 8.618, "b": 5.125, "c": 6.047, "beta": 118.15}, "sites": [["Na", "4i", 0.1988, 0, 0.644], ["Ti", "2a", 0, 0, 0], ["B", "4i", 0.4294, 0, 0.2132], ["O", "4i", 0.2534, 0, 0.1424], ["O", "8j", 0.0217, 0.2677, 0.2515]]}}, "notes_on_the_results": {"notes": ["Through its 9 O, Na shares faces with 1 Na and 1 Ti, edges with 4 Na, 3 Ti and 3 B, and corners with 6 Na and 3 B. Through its 6 O, Ti shares faces with 2 Na, edges with 6 Na, and corners with 6 B. Through its 3 O, B shares edges with 3 Na, and corners with 3 Na and 3 Ti.", "The formation energy is relative to bcc Na, ω-Ti (lower in r²SCAN than its usual form), α-rhombohedral B and O₂ molecules.", "No moments survive from a start with parallel spins.", "The band gap is direct, at Γ."]}, "run_times": {"relaxation_and_ground_state": ["The learned potential PET-MAD, first guess at the structure, which DFT may not use (11 atoms): 11 s on 4 vCPUs (AMD EPYC).", "r²SCAN single point, 2 runs (11 atoms): 9 s (360 k-points) and 14 s (84 k-points, spin-polarised) on 4 vCPUs.", "r²SCAN relaxation (11 atoms, 84 k-points, 6 steps): 10 s on 4 vCPUs (AMD EPYC).", "r²SCAN single point with band energies (11 atoms, 84 k-points, bands at 180 k-points): 6 s on 16 vCPUs (Intel Xeon).", "r²SCAN single point with band energies (11 atoms, 84 k-points, bands at 5 k-points): 7 s on 4 vCPUs (Intel Xeon).", "Together these used 5.0 vCPU-minutes."]}}